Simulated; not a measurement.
{"formula": "CdZnTeSe", "space_group": "Cc", "property": "spin–orbit splittings at the band edges", "method": {"name": "r²SCAN with spin–orbit coupling", "program": "our DFT code", "known_error": "In our tests on 11 semiconductors with no atom heavier than tellurium, r²SCAN's split-off energies were typically 5% under the measured ones (in Carrier and Wei, arXiv:cond-mat/0403409), while its gaps are usually too narrow, and its spin splittings have had only one test against measurement (Sakano et al., arXiv:1205.3005)."}, "notes": ["The bands, and so the gap, were made self-consistent with spin–orbit coupling, with no atom moved.", "The remaining notes are on the crystal's structure and ground state.", "The gap in r²SCAN+rVV10 is typically 20 to 30% too narrow, by our tests.", "With spin–orbit coupling a gap in r²SCAN+rVV10 is usually too narrow, so it needn't be nearer the real one than the gap without."], "values": {"r²SCAN_gap_without_the_coupling_eV": 1.34, "r²SCAN_gap_with_the_coupling_eV": 1.18, "valence_top_at": "Γ", "conduction_bottom_at": "Γ", "valence_split_off_energy_eV": 0.62, "valence_spin_splitting_meV": 0, "valence_spin_splitting_coefficient_α_eV_Å": "under 0.05", "conduction_spin_splitting_meV": 0, "conduction_spin_splitting_coefficient_α_eV_Å": 0.07}, "structure": {"cell": {"a": 8.637, "b": 8.634, "c": 7.363, "beta": 125.16}, "sites": [["Cd", "4a", 0, 0.1352, 0], ["Zn", "4a", 0.023, 0.3875, 0.4997], ["Te", "4a", 0.1517, 0.1377, 0.7501], ["Se", "4a", 0.1255, 0.3885, 0.2497]], "relaxed_in": "r²SCAN+rVV10", "starting_structure": "a calculated one from the Open Quantum Materials Database"}, "ground_state": {"method": "r²SCAN+rVV10", "program": "our DFT code", "energy_above_hull_meV_per_atom": 35, "magnetic_order": "none"}, "repeats": [{"of": "a study of the band edges with spin–orbit coupling", "report": ["VASP calculated the crystal again in r²SCAN with spin–orbit coupling, self-consistently and with no atom moved. VASP's levels were taken at the k-points of our DFT code's edges. The bands without the coupling are our DFT code's, and so is the finding of which levels have opposed spins.", "Band gap with the coupling: 1.16 eV, direct, at Γ.", "Without the coupling, the valence edge at Γ has three levels within 131 meV. With it, the second pair of levels there lies 90 meV lower than the first, and the third 659 meV lower. That fits one threefold level which the crystal field has split, with a split-off energy of 607 meV, though the levels' orbitals weren't examined.", "Without the coupling, the conduction edge isn't a threefold level that lies clear of the other bands, so it gets no split-off energy.", "Spins at the valence edge: the band's two branches lie within 1 meV of each other. Near Γ they have no splitting that is linear in k, or one with a coefficient under 0.05 eV Å.", "Spins at the conduction edge: the band's two branches lie within 1 meV of each other. Near Γ they part by 2αk, with a linear coefficient α of 0.07 eV Å across [1 0 0] and next to nothing along it."]}], "notes_on_the_results": {"notes": ["Without the coupling, the valence edge at Γ has three levels within 131 meV. With it, the second pair of levels there lies 89 meV lower than the first, and the third 672 meV lower. That fits one threefold level which the crystal field has split, with a split-off energy of 620 meV, though the levels' orbitals weren't examined.", "Without the coupling, the conduction edge isn't a threefold level that lies clear of the other bands, so it gets no split-off energy.", "Spins at the valence edge: the band's two branches lie within 1 meV of each other. Near Γ they have no splitting that is linear in k, or one with a coefficient under 0.05 eV Å.", "Spins at the conduction edge: the band's two branches lie within 1 meV of each other. Near Γ they part by 2αk, with a linear coefficient α of 0.07 eV Å across [1 0 0] and next to nothing along it. The spins circle round the point at right angles to k, in Rashba's pattern. Their component along any one axis makes up at most 61% of their squared length, with each direction of k weighted by its splitting squared. By the same measure, Rashba's pattern makes up 98%."]}, "run_times": {"this_property": ["Our DFT code, r²SCAN single point, 2 runs (8 atoms): 11 s (45 k-points) and 23 s (180 k-points) on 4 vCPUs (AMD EPYC).", "Our DFT code, r²SCAN single point with band energies, 2 runs (8 atoms, 45 k-points): 10 s (bands at 5 k-points) and 28 s (bands at 106 k-points) on 4 vCPUs (AMD EPYC).", "Our DFT code, r²SCAN+SOC single point with band energies (8 atoms, 45 k-points, with a search for the band edges over many further k-points): 35 s on 16 vCPUs (AMD EPYC).", "Together these used 14 vCPU-minutes."]}}